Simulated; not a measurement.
{"formula": "LaZr3F15", "space_group": "R3m", "property": "infrared spectrum", "method": {"name": "r²SCAN, from the harmonic vibrations at Γ and the Born charges", "program": "dft", "known_error": "In our tests of r²SCAN on 200 measured infrared and Raman lines of 41 crystals, half of the frequencies were within 1.6% and nine in ten within 7%, soft ones worst, but no intensity was compared with a measurement."}, "notes": ["By symmetry, the optical modes are 11A1 + 18E, seen in both Raman and infrared spectra; and 7A2, seen in neither.", "Only a few kinds of bond are examined in naming a mode's motion, so it may also stretch others.", "The lines are at their harmonic, transverse frequencies. Stability away from Γ wasn't calculated. Intensities are areas, averaged over directions and for a mole of the formula as it's written. A relative one has the largest as 100, and is null where symmetry forbids the line. Brackets give the direction of the field that is absorbed. Only the main shares of the kinetic energy are given.", "The remaining notes are on the crystal's structure and ground state.", "The gap of a halide in r²SCAN is typically 25 to 35% too narrow, by our tests."], "caution": "Some of these results are doubtful; see the notes after them.", "structure": {"cell": {"a": 12.407, "c": 6.213}, "sites": [["La", "3a", 0, 0, 0.0217], ["Zr", "9b", 0.1442, 0.8558, 0.5161], ["F", "9b", 0.0741, 0.9259, 0.3107], ["F", "9b", 0.0801, 0.9199, 0.755], ["F", "9b", 0.2189, 0.7811, 0.7028], ["F", "18c", 0.0802, 0.3746, 0.2954]], "relaxed_in": "r²SCAN", "starting_structure": "a calculated one from the Open Quantum Materials Database"}, "values": {"infrared_active_lines": 29, "strongest_line_cm-1": 541, "its_intensity_km_per_mol": 1776, "total_intensity_km_per_mol": 8701, "highest_polar_longitudinal_frequency_cm-1": 659, "lines": [{"frequency_cm-1": 20, "symmetry": "E (⊥ c)", "relative_intensity": 0, "raman_active": true, "kinetic_energy": "F 93%"}, {"frequency_cm-1": 80, "symmetry": "A2", "relative_intensity": null, "raman_active": false, "kinetic_energy": "F 93%"}, {"frequency_cm-1": 95, "symmetry": "E (⊥ c)", "relative_intensity": 16, "raman_active": true, "kinetic_energy": "F 92%"}, {"frequency_cm-1": 102, "symmetry": "A1 (∥ c)", "relative_intensity": 3, "raman_active": true, "kinetic_energy": "F 93%"}, {"frequency_cm-1": 110, "symmetry": "E (⊥ c)", "relative_intensity": 10, "raman_active": true, "kinetic_energy": "Zr 51%, F 31%, La 18%"}, {"frequency_cm-1": 117, "symmetry": "A2", "relative_intensity": null, "raman_active": false, "kinetic_energy": "F 91%"}, {"frequency_cm-1": 130, "symmetry": "E (⊥ c)", "relative_intensity": 22, "raman_active": true, "kinetic_energy": "F 77%"}, {"frequency_cm-1": 154, "symmetry": "A2", "relative_intensity": null, "raman_active": false, "kinetic_energy": "F 92%"}, {"frequency_cm-1": 161, "symmetry": "E (⊥ c)", "relative_intensity": 4, "raman_active": true, "kinetic_energy": "F 78%"}, {"frequency_cm-1": 173, "symmetry": "A1 (∥ c)", "relative_intensity": 12, "raman_active": true, "kinetic_energy": "F 41%, La 31%, Zr 28%"}, {"frequency_cm-1": 174, "symmetry": "E (⊥ c)", "relative_intensity": 50, "raman_active": true, "kinetic_energy": "F 87%"}, {"frequency_cm-1": 184, "symmetry": "E (⊥ c)", "relative_intensity": 4, "raman_active": true, "kinetic_energy": "F 70%, Zr 28%"}, {"frequency_cm-1": 184, "symmetry": "E (⊥ c)", "relative_intensity": 0, "raman_active": true, "kinetic_energy": "F 94%"}, {"frequency_cm-1": 185, "symmetry": "A1 (∥ c)", "relative_intensity": 23, "raman_active": true, "kinetic_energy": "F 41%, Zr 39%, La 20%"}, {"frequency_cm-1": 191, "symmetry": "A1 (∥ c)", "relative_intensity": 6, "raman_active": true, "kinetic_energy": "F 74%"}, {"frequency_cm-1": 197, "symmetry": "A2", "relative_intensity": null, "raman_active": false, "kinetic_energy": "F 92%"}, {"frequency_cm-1": 205, "symmetry": "A1 (∥ c)", "relative_intensity": 5, "raman_active": true, "kinetic_energy": "F 94%"}, {"frequency_cm-1": 207, "symmetry": "E (⊥ c)", "relative_intensity": 27, "raman_active": true, "kinetic_energy": "F 83%"}, {"frequency_cm-1": 236, "symmetry": "A2", "relative_intensity": null, "raman_active": false, "kinetic_energy": "F 84%, Zr 16%", "motion": "stretches Zr–F"}, {"frequency_cm-1": 253, "symmetry": "A1 (∥ c)", "relative_intensity": 4, "raman_active": true, "kinetic_energy": "F 70%, Zr 20%"}, {"frequency_cm-1": 268, "symmetry": "E (⊥ c)", "relative_intensity": 0, "raman_active": true, "kinetic_energy": "F 59%, Zr 24%, La 17%"}, {"frequency_cm-1": 289, "symmetry": "E (⊥ c)", "relative_intensity": 8, "raman_active": true, "kinetic_energy": "F 51%, Zr 47%"}, {"frequency_cm-1": 308, "symmetry": "E (⊥ c)", "relative_intensity": 2, "raman_active": true, "kinetic_energy": "F 94%"}, {"frequency_cm-1": 312, "symmetry": "A1 (∥ c)", "relative_intensity": 3, "raman_active": true, "kinetic_energy": "F 86%"}, {"frequency_cm-1": 338, "symmetry": "A1 (∥ c)", "relative_intensity": 10, "raman_active": true, "kinetic_energy": "F 98%", "motion": "stretches Zr–F"}, {"frequency_cm-1": 347, "symmetry": "A2", "relative_intensity": null, "raman_active": false, "kinetic_energy": "Zr 50%, F 50%"}, {"frequency_cm-1": 364, "symmetry": "E (⊥ c)", "relative_intensity": 40, "raman_active": true, "kinetic_energy": "F 98%", "motion": "stretches Zr–F"}, {"frequency_cm-1": 372, "symmetry": "E (⊥ c)", "relative_intensity": 0, "raman_active": true, "kinetic_energy": "F 98%"}, {"frequency_cm-1": 385, "symmetry": "A2", "relative_intensity": null, "raman_active": false, "kinetic_energy": "F 98%"}, {"frequency_cm-1": 430, "symmetry": "E (⊥ c)", "relative_intensity": 27, "raman_active": true, "kinetic_energy": "F 87%", "motion": "stretches Zr–F"}, {"frequency_cm-1": 490, "symmetry": "E (⊥ c)", "relative_intensity": 13, "raman_active": true, "kinetic_energy": "F 95%", "motion": "stretches Zr–F"}, {"frequency_cm-1": 491, "symmetry": "A1 (∥ c)", "relative_intensity": 23, "raman_active": true, "kinetic_energy": "F 91%", "motion": "stretches Zr–F"}, {"frequency_cm-1": 519, "symmetry": "A1 (∥ c)", "relative_intensity": 76, "raman_active": true, "kinetic_energy": "F 74%, Zr 26%", "motion": "stretches Zr–F"}, {"frequency_cm-1": 541, "symmetry": "E (⊥ c)", "relative_intensity": 100, "raman_active": true, "kinetic_energy": "F 72%, Zr 28%", "motion": "stretches Zr–F"}, {"frequency_cm-1": 609, "symmetry": "E (⊥ c)", "relative_intensity": 2, "raman_active": true, "kinetic_energy": "F 100%", "motion": "stretches Zr–F"}, {"frequency_cm-1": 649, "symmetry": "A1 (∥ c)", "relative_intensity": 0, "raman_active": true, "kinetic_energy": "F 99%", "motion": "stretches Zr–F"}]}, "ground_state": {"method": "r²SCAN", "program": "dft", "energy_above_hull_meV_per_atom": 23, "magnetic_order": "none"}, "notes_on_the_results": {"notes": ["The Born charges, as means over directions and each element's atoms, are 4.57 for La, 5.00 for Zr and −1.30 for F. A line's dipole needn't follow from the mean Born charges, since their principal values run from −2.81 to −0.57 for F.", "The polar mode at 20 cm⁻¹ is so soft that a small error in the forces would move it far.", "The lowest vibration at Γ, at 20 cm⁻¹, is too near zero to tell whether the crystal would distort."]}, "run_times": {"this_property": ["r²SCAN DFPT Γ-point phonons, permittivity and Born charges with their ground state (19 atoms, 54 k-points, further k-points of its own for the field's response): 60 s on 16 vCPUs (Intel Xeon)."]}}